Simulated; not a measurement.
{"formula": "RbPdSe", "space_group": "C2/m", "property": "band gap", "method": {"name": "HSE06, without phonons or spin–orbit coupling", "program": "dft", "known_error": "In our tests HSE06 closed several narrow gaps, of up to 0.3 eV, and an optical one of 0.75 eV. A zero can also be false where the real crystal has a lower symmetry."}, "notes": ["The calculation keeps the crystal's symmetry, so it could miss a gap that needs orbitals or charges to order, or atoms to pair."], "structure": {"cell": {"a": 12.612, "b": 4.408, "c": 6.419, "beta": 106.77}, "sites": [["Rb", "4i", 0.1006, 0, 0.3026], ["Pd", "4i", 0.2053, 0, 0.885], ["Se", "4i", 0.3704, 0, 0.2343]], "relaxed_in": "r²SCAN+rVV10", "starting_structure": "a calculated one from the Alexandria database"}, "values": {"band_gap_eV": 0.0}, "ground_state": {"method": "r²SCAN+rVV10", "program": "dft", "energy_above_hull_meV_per_atom": 82, "band_gap_eV": 0.0, "magnetic_order": "none"}, "notes_on_the_results": {"notes": ["The remaining notes are on the crystal's structure and ground state.", "The crystal's relaxation began in space group P-1 with 6 atoms in the primitive cell, and ended within 0.03 Å of the higher symmetry of space group C2/m."]}, "run_times": {"this_property": ["HSE06 single point with band energies (6 atoms, 96 k-points, bands at 12 k-points): 42 s on 16 vCPUs (Intel Xeon).", "HSE06 single point (6 atoms, 96 k-points): 24 s on 16 vCPUs (Intel Xeon).", "Together these used 18 vCPU-minutes."]}}